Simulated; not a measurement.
{"formula": "RbScTiBr6", "space_group": "C2/c", "property": "magnetic ground state among collinear orders", "method": {"name": "r²SCAN+U+rVV10 (U = 1.4 eV on Ti)", "program": "dft", "known_error": "On oxides and halides with a U in our tests, it told rightly whether a magnet has a net moment or is an antiferromagnet in 158 of 184, missed measured ordered moments by 0.3 μB on average, and gave an order to 10 of 11 that really have none. Its competing phases and elements may have used any of our builds. Put on one zero, their energies agreed within 0.13 meV per atom in nine of ten, but about one magnetic run in fifty ended in another state."}, "notes": ["The moments are spins alone, and a site's is that within a sphere whose radius is about 0.4 of its atom's shortest bond.", "The crystal's structure is within 0.1 Å of space group P-31c.", "In our tests on five chlorides and bromides, the gap in r²SCAN with a U was up to 1.5 eV too narrow.", "With a U, an order of the d orbitals can distort a crystal far more than it really does."], "caution": "Some of these results are doubtful; see the notes after them.", "structure": {"cell": {"a": 6.885, "b": 11.958, "c": 15.046, "beta": 90.11}, "sites": [["Rb", "4a", 0, 0, 0], ["Sc", "4e", 0, 0.3346, 0.25], ["Ti", "4e", 0, 0.6666, 0.25], ["Br", "8f", 0.127, 0.497, 0.3547], ["Br", "8f", 0.1777, 0.1847, 0.3523], ["Br", "8f", 0.1865, 0.181, 0.8517]], "relaxed_in": "r²SCAN+U+rVV10 (U = 1.4 eV on Ti)", "starting_structure": "a calculated one from the Alexandria database"}, "values": {"magnetic_order": "ferromagnetic", "kind_of_order_is_decided_in_this_method": false, "net_moment_μB_per_formula_unit": 2.0, "magnetisation_T": 0.075, "site_moments_μB": {"Ti": 1.62}, "list_of_orders": [{"order": "spins opposed in none of the Ti–Ti pairs at 6.89 Å and all at 8.50 Å", "energy_meV_per_magnetic_atom": 0.0}, {"order": "spins opposed in none of the Ti–Ti pairs at 6.89 Å and half at 8.50 Å", "energy_meV_per_magnetic_atom": 0.0}, {"order": "parallel spins", "energy_meV_per_magnetic_atom": 0}, {"order": "spins opposed in 2/3 of the Ti–Ti pairs at 6.89 Å and none at 8.50 Å", "energy_meV_per_magnetic_atom": 0.2}]}, "ground_state": {"method": "r²SCAN+U+rVV10", "program": "dft", "energy_above_hull_meV_per_atom": 34}, "notes_on_the_results": {"notes": ["By their coarse meshes of k-points, the list's energies can be several meV off.", "The lowest orders that were compared lie within 1 meV per magnetic atom of each other, so in this method the crystal would order only below about 10 K, if at all, unless other pairs of spins couple more strongly.", "The crystal's relaxation began in space group P-31c with 18 atoms in the primitive cell, and didn't keep that symmetry.", "The magnetic order is undecided, since the lowest states are too close to rank with confidence. One of them has opposed spins and no net moment, and the values are for another.", "This is the lowest state found from ten collinear starts. The list's distances and energies, per Ti, are from rougher runs with fewer k-points, on the structure relaxed from parallel spins. With the full k-points, and relaxed only where that promised a gain, the best other state lies within 0.1 meV per Ti of it. In the rougher runs, an opposed order at +0.2 meV per Ti has a gap in r²SCAN+U+rVV10 that is 0.06 eV wider than parallel spins'. The list leaves out further states, from +0.2 up.", "The electrons with a U may settle in several states, and this is the lowest that a search found in this cell. The orbitals with a U have less symmetry than the starting structure, and the atoms were free to follow. A run that starts from free atoms' orbitals, with high parallel spins, ends instead in a metal. That lies 54 meV per atom above the lowest state that a search of the orbitals finds, with both on a starting guess that a learned potential had relaxed and DFT hadn't."]}}